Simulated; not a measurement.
{"what": "the Ti 2p and N 1s XPS lines at a defect", "defect": "a vacancy of N", "place": "3.5 Å inside the electrode from interface 1", "stack": "orthorhombic Hf₀.₅Zr₀.₅O₂ between TiN(111) electrodes", "model": "The clean cell has 356 atoms and an area of 160 Å², with sides of 15.2 and 10.5 Å. It repeats the electrode and the oxide with no vacuum, so it's a shorted capacitor with two interfaces, whose outer planes of metal are 17.9 Å apart. The electrode is 7 atomic planes of rock-salt TiN(111), ending in Ti. It's strained by +1.6% and +1.3% in the plane, to fit the oxide, which has r²SCAN's lattice. The oxide has its exact formula, with no further oxygen for the electrode. Its interior is polarised across the layers, from interface 2 towards interface 1, and its planes of Hf and Zr alternate. From interface 1 to 2, its planes of 12 cations have 12, 24, 24, 24, 24, 24 and 12 O atoms before, between and after them. The learned potential PET-MAD annealed its faces from 2200 K, with springs that kept the electrode whole and the layers from mixing. r²SCAN took the lowest of 3 such stacks, tried 28 local disturbances on it (none of the last round lowered it by over 0.06 eV), and relaxed its atoms and period. It is one model, and a real interface has many structures.", "method": "XPS binding energies by ΔSCF in VASP 6.6.1, with plane waves to 420 eV and PAW potentials, in the meta-GGA r²SCAN, the meta-GGA LAK and the GGA PBEsol, each self-consistent. A binding energy is the total energy with one core electron taken from one atom, less the ground state's, with the atoms held. The valence electrons relax about the hole. The hole is spherical and has no spin, and the other core electrons are frozen, so there are no multiplets, spin–orbit splittings, satellites or widths. The structures were relaxed beforehand in our DFT code's r²SCAN. The runs have the one k-point (¼, ¼, 0), 0.2 eV of Gaussian smearing and no spin. The electron goes to the Fermi level, so the cell stays neutral. The hole's periodic images are removed by this study's own model of a Gaussian charge between grounded plates, with the oxide's calculated optical permittivity. The metal's electrons screen the hole, partly on its own atom, whose gain is counted in the bands within about 1 eV of the Fermi level. Holes are made only in the metal and within about 5.5 Å of it, since in so small a cell a further one and its images can pull the oxide's conduction band down to the Fermi level. The defect has the lowest form that a search found near its site, from starts that were built by rule or proposed by learned potentials. It's named as it was built, and its bonds show what it became. Only a few of the added and near atoms have a hole. Most near ones were picked for a bond to an added atom or for the largest change of their potential in our DFT code, so they aren't typical. The Fermi level sets its charge. Its own images are removed by that model too, with the static permittivity and a charge that is fitted to the far atoms' levels. The PAW files are Hf_sv_GW, N, O, Ti_sv and Zr_sv. Where mixing didn't settle, a run went on by direct minimisation, and any error from FEXCP is that first try's.", "known_errors": "Against measurements, this study's HSE06 values (r²SCAN's at metals) were off on average by 0.32 eV (28.4%) in 55 shifts of atoms at interfaces or defects (with the right sign in 50 of the 51 of 0.3 eV or more), 0.33 eV (12.1%) in 16 shifts between layers (with the right sign in 16 of the 16 of 0.3 eV or more) and 0.42 eV (42% of a typical shift of 1 eV) in 38 lines counted from another element's or from a metal's Fermi level. Our marks are 25% with nine right signs in ten for each of the first two groups, and 0.5 eV for the third. By those, the first misses. Without GeO₂'s values, whose miss led us to change Ge's PAW file, the first group was 0.29 eV (26.6%) off, and the first misses. 49 more measured values have no calculated one. A measured peak's assignment to a bonding is itself often inferred, and some were measured on another shell, as Ga's and Ge's 3d. As a test of the frozen core, HSE06's shifts between gas molecules were set against all-electron ΔSCF in PySCF: Ti 2p was, in one shift, 0.29 eV (7%) too large; N 1s was, on average over 5 shifts, 0.07 eV (2%) off. The oxide's binding energies include this model's interface dipole, and are probably too high: against 18 measurements, such stacks' barriers for electrons in our DFT code's HSE06 were 0.8 eV off on average (25%) with oxidised interfaces and 1.3 eV (42%) with stoichiometric ones, mostly too low. In r²SCAN, in two stacks on Ru, a 4 × 4 mesh of k-points lowered the metal's line by 0.12 to 0.13 eV, which can be most of a metal atom's shift, and six of the oxide's by up to 0.06 eV (6% of a shift of 1 eV). In four stacks, twice the area moved eight of the oxide's lines by −0.07 to +0.12 eV. It raised most those whose hole draws part of an electron into the oxide, as happens where the barrier is low. ", "notes": ["With spin, our DFT code's r²SCAN gives some of the clean stack's atoms moments of up to 0.3 μB, which these runs lack."], "conventions": "A shift is positive where the binding energy is higher, and counts from a layer's mean line in the clean stack: Ti 2p and N 1s from that of the electrode. A mean line is that of the layer's regular inner atoms, with their mean initial state and the mean screening of up to three of them. In the oxide they are those 3 to 5.5 Å from the metal, which screens them more than it would a thick film, and so unevenly that this zero is uncertain by a few tenths of an eV. A shift's initial-state part is that of the core's Kohn–Sham level in the ground state, and its final-state part is the rest, which comes from how the hole is screened. Each binding energy is calculated as a difference from the same line in a gas, and put on an absolute scale by the measured Ti 2p₃/₂ at 465.4 eV in TiCl₄ (as given in Kahk, Faraday Discuss., 236, 364, 2022) and N 1s at 405.56 eV in NH₃ (as given in Huang, J. Chem. Theory Comput., 20, 7990, 2024). A shift uses no measured value. Bader charges are our DFT code's, in r²SCAN, without the hole. Atoms keep their numbers in the clean stack. A depth counts from the plane that divides two layers, which an interface's own atoms can lie on either side of. Added atoms follow the last. A change is an atom's binding energy with the defect, less its own in the clean stack. Places in Å count from the defect's centre, with z across the layers.", "mean_lines_of_the_clean_stack": [{"line": "Ti 2p", "layer": "electrode", "inner_atoms": 40, "of_which_a_hole_counts_in_the_mean": 1, "shift_eV": "the zero", "Ti 2p₃/₂ binding energy from the Fermi level, eV": {"r²SCAN": 455.11, "LAK": 454.98, "PBEsol": 455.56}, "standard_deviation_of_their_initial_state_shifts_in_PBEsol_eV": 0.06}, {"line": "N 1s", "layer": "electrode", "inner_atoms": 20, "of_which_a_hole_counts_in_the_mean": 1, "shift_eV": "the zero", "N 1s binding energy from the Fermi level, eV": {"r²SCAN": 397.06, "LAK": 396.99, "PBEsol": 397.32}, "standard_deviation_of_their_initial_state_shifts_in_PBEsol_eV": 0.02}], "the_same_atoms_in_the_clean_stack": [{"atom": "Ti44", "place": "2.3 Å into the electrode from the electrode's outer plane at interface 2", "bonds_angstrom": {"N26": 2.091, "N23": 2.103, "N65": 2.14, "N61": 2.15, "N64": 2.151, "N22": 2.154}, "bader_charge": 1.82, "Ti 2p shift, eV": {"r²SCAN": 0.07, "LAK": 0.08, "PBEsol": 0.07}, "parts_of_PBEsol's_shift_eV": {"initial_state": 0.03, "final_state": 0.04}, "Ti 2p₃/₂ binding energy from the Fermi level, eV": {"r²SCAN": 455.19, "LAK": 455.06, "PBEsol": 455.63}}, {"atom": "N61", "place": "3.5 Å into the electrode from the electrode's outer plane at interface 1", "bonds_angstrom": {"Ti82": 2.131, "Ti41": 2.135, "Ti99": 2.15, "Ti44": 2.15, "Ti60": 2.162, "Ti83": 2.177}, "bader_charge": -1.81, "N 1s shift, eV": {"r²SCAN": 0.01, "LAK": 0.0, "PBEsol": 0.0}, "parts_of_PBEsol's_shift_eV": {"initial_state": 0.0, "final_state": 0.0}, "N 1s binding energy from the Fermi level, eV": {"r²SCAN": 397.07, "LAK": 396.99, "PBEsol": 397.32}}], "with_the_defect": [{"place": "3.5 Å into the electrode from the electrode's outer plane at interface 1", "atoms_with_a_hole": [{"atom": "Ti44", "which": "2.2 Å from the defect's centre", "place": "2.3 Å into the electrode from the electrode's outer plane at interface 2", "bonds_angstrom": {"N22": 2.069, "N26": 2.103, "N23": 2.109, "N61": 2.131, "N64": 2.137}, "bader_charge": 1.58, "Ti 2p shift, eV": {"r²SCAN": -0.22, "LAK": -0.2, "PBEsol": -0.24}, "parts_of_PBEsol's_shift_eV": {"initial_state": -0.31, "final_state": 0.07}, "Ti 2p₃/₂ binding energy from the Fermi level, eV": {"r²SCAN": 454.89, "LAK": 454.78, "PBEsol": 455.33}, "change_eV": {"r²SCAN": -0.29, "LAK": -0.28, "PBEsol": -0.3}, "parts_of_PBEsol's_change_eV": {"initial_state": -0.34, "final_state": 0.04}}, {"atom": "N61", "which": "3.0 Å from the defect's centre", "place": "3.5 Å into the electrode from the electrode's outer plane at interface 1", "bonds_angstrom": {"Ti44": 2.131, "Ti82": 2.132, "Ti41": 2.132, "Ti99": 2.142, "Ti83": 2.149, "Ti60": 2.156}, "bader_charge": -1.84, "N 1s shift, eV": {"r²SCAN": 0.08, "LAK": 0.08, "PBEsol": 0.07}, "parts_of_PBEsol's_shift_eV": {"initial_state": 0.05, "final_state": 0.02}, "N 1s binding energy from the Fermi level, eV": {"r²SCAN": 397.14, "LAK": 397.06, "PBEsol": 397.39}, "change_eV": {"r²SCAN": 0.07, "LAK": 0.07, "PBEsol": 0.07}, "parts_of_PBEsol's_change_eV": {"initial_state": 0.05, "final_state": 0.02}}], "near_atoms_angstrom": {"Ti87": [1.57, 0.92, 1.24], "Ti48": [1.58, -0.89, -1.27], "Ti86": [0.01, -1.82, 1.27], "Ti83": [-1.58, 0.92, 1.27], "Ti44": [-1.58, -0.92, -1.28], "Ti45": [-0.01, 1.85, -1.26], "N105": [0.01, 1.73, 2.4], "N23": [-1.5, 0.86, -2.41], "N104": [-1.51, -0.86, 2.41], "N26": [-0.02, -1.75, -2.41], "N108": [1.53, -0.89, 2.41], "N27": [1.52, 0.91, -2.43], "N68": [1.52, -2.62, -0.02], "N64": [-1.52, -2.63, 0.0], "N61": [-3.03, 0.0, -0.02], "N69": [3.04, 0.03, -0.06], "N66": [1.52, 2.64, -0.02]}, "PBEsol's initial-state changes of the near atoms' lines, with no hole, eV": {"Ti87 2p": -0.32, "Ti48 2p": -0.29, "Ti86 2p": -0.3, "Ti83 2p": -0.3, "Ti44 2p": -0.34, "Ti45 2p": -0.33, "N105 1s": -0.01, "N23 1s": -0.01, "N104 1s": -0.01, "N26 1s": -0.02, "N108 1s": -0.02, "N27 1s": -0.01, "N68 1s": 0.04, "N64 1s": 0.04, "N61 1s": 0.05, "N69 1s": 0.03, "N66 1s": 0.04}}], "agreement_of_the_functionals_on_the_changes": {"margin": 0.1, "all methods": {"on_each_atom's_sign": {"agree": 1, "disagree": 0, "too_close_to_tell": 1}, "on_each_pair's_order": {"agree": 1, "disagree": 0}}, "LAK against r²SCAN": {"on_each_atom's_sign": {"agree": 1, "disagree": 0, "too_close_to_tell": 1}, "on_each_pair's_order": {"agree": 1, "disagree": 0}, "mean_difference": 0.005, "mean_absolute_difference_as_percent_of_the_mean_size": 2.8, "mean_absolute_difference_in_changes_between_atoms_as_percent_of_their_mean_size": 2.8}, "PBEsol against r²SCAN": {"on_each_atom's_sign": {"agree": 1, "disagree": 0, "too_close_to_tell": 1}, "on_each_pair's_order": {"agree": 1, "disagree": 0}, "mean_difference": -0.005, "mean_absolute_difference_as_percent_of_the_mean_size": 2.8, "mean_absolute_difference_in_changes_between_atoms_as_percent_of_their_mean_size": 2.8}}, "median minutes for one hole on 32 CPUs, with each functional starting from the last one's orbitals": {"PBEsol": 23.9, "r²SCAN": 24.0, "LAK": 26.4}, "run_times": ["single points of the ground state in VASP, in PBEsol, then r²SCAN, then LAK, 2 runs (355 to 356 atoms): 3,025 to 5,286 s each on 32 vCPUs (AMD EPYC).", "single points with a core hole in VASP, in PBEsol, then r²SCAN, then LAK, 5 runs (355 to 356 atoms): 3,851 to 6,591 s each on 32 vCPUs (AMD EPYC, Intel Xeon)."]}